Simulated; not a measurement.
{"formula": "HfTeS", "space_group": "P3m1", "property": "band gap", "method": {"name": "HSE06, without phonons or spin–orbit coupling, but for the values that name the coupling", "program": "dft"}, "notes": ["The change that spin–orbit coupling makes to the gap is from HSE06 made self-consistent with it.", "In our tests on 16 gaps under 4 eV, HSE06 with the coupling was 0.2 eV narrower than measured on average, and it can be 1 eV narrower in an ionic crystal."], "caution": "Some of these results are doubtful; see the notes after them.", "structure": {"cell": {"a": 3.799, "c": 6.372}, "sites": [["Hf", "1a", 0, 0, 0], ["Te", "1b", "1/3", "2/3", 0.2933], ["S", "1c", "2/3", "1/3", 0.7976]], "relaxed_in": "r²SCAN+rVV10", "starting_structure": "a calculated one from the Materials Project"}, "values": {"band_gap_eV": 0.33, "gap_type": "indirect", "valence_top_at": "Γ", "conduction_bottom_at": "L", "least_direct_gap_eV": 1.19, "least_direct_gap_at": "Γ", "band_gap_with_spin_orbit_eV": 0.0}, "ground_state": {"method": "r²SCAN+rVV10", "program": "dft", "energy_above_hull_meV_per_atom": 20, "band_gap_eV": 0.0, "band_gap_with_spin_orbit_eV": 0.0, "magnetic_order": "none"}, "notes_on_the_results": {"notes": ["With the coupling, any gap is under 0.05 eV.", "The remaining notes are on the crystal's structure and ground state.", "The ground state's bands, in r²SCAN+rVV10, touch or overlap only slightly, and that functional can close a real gap.", "Spin–orbit coupling takes the ground state's density of states at the Fermi level from 0.04 to 0.10 per eV per atom."], "on_the_method": {"known_error": "In our tests on 27 semiconductors to which it gave under 1 eV, HSE06 missed the measured gap by 0.2 eV on average."}}, "run_times": {"this_property": ["HSE06 single point with band energies (3 atoms, 240 k-points, bands at 2 k-points): 23 s on 16 vCPUs (AMD EPYC).", "HSE06+SOC single point with band energies (3 atoms, 240 k-points, bands at 2 k-points): 2.0 min on 16 vCPUs (AMD EPYC).", "Together these used 39 vCPU-minutes."]}}